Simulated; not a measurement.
{"formula": "KNp3O9", "space_group": "P1", "property": "Mössbauer parameters", "of": {"nucleus": "237Np"}, "method": {"name": "r²SCAN", "program": "dft", "known_error": "In our tests its isomer shifts missed 6 measured ones by 6 mm/s on average, of a range of 92."}, "notes": ["The parameters are for atoms at rest. They are calculated with harder PAW data than usual. Velocities are for the γ ray of 59.54 keV. They are calculated without the U, on the structure and in the magnetic order that r²SCAN+U gave. The coupling is eQVzz, for the ground level's tabulated quadrupole moment Q of +3886 mb (Stone, IAEA, INDC(NDS)-0833, 2021). A site's number counts its element's sites in the structure's order.", "The isomer shift is against NpAl₂, from the density at the nucleus by a straight line that is fitted to the measured shifts of 6 sites. So few sites, of which only one is in a metal, make the known error itself unsure. The one of Np(VI) was missed by 16 mm/s when it was left out of the fit. We haven't compared this nucleus's calculated couplings with measured ones.", "Spin–orbit coupling is left out, which can move the gradients at and beside Np. In our tests it moved some heavy elements' by next to nothing, and Bi's in Bi₂Se₃ by over half.", "The gradients are those of the magnetic state, whose order, uneven filling of the orbitals or slight distortion can give a site a gradient or an asymmetry that the structure's symmetry forbids.", "The line was fitted to shifts from −57 to +35 mm/s, so one outside that range may be further off.", "The remaining notes are on the crystal's structure and ground state.", "The ground state's moments on neptunium are the spins alone, without the orbital moments that spin–orbit coupling brings. The real moments on neptunium, and their order, may be quite different, or they may vanish.", "With spin–orbit coupling a gap in r²SCAN+U is usually too narrow, so it needn't be nearer the real one than the gap without.", "r²SCAN+U can choose the wrong magnetic order, or give one to a crystal that really has none.", "With a U, an order of the f orbitals can distort a crystal far more than it really does."], "caution": "The crystal's structure or ground state is in some doubt; see the notes after the results.", "structure": {"cell": {"a": 4.153, "b": 7.985, "c": 8.058, "alpha": 60.64, "beta": 89.76, "gamma": 89.62}, "sites": [["K", "1a", 0, 0, 0], ["Np", "1a", 0.4967, 0.0286, 0.371], ["Np", "1a", 0.4971, 0.529, 0.8713], ["Np", "1a", 0.4976, 0.5283, 0.3714], ["O", "1a", 0.4909, 0.2454, 0.4511], ["O", "1a", 0.4953, 0.6214, 0.0486], ["O", "1a", 0.4968, 0.218, 0.0972], ["O", "1a", 0.4969, 0.8327, 0.6377], ["O", "1a", 0.4992, 0.4384, 0.6933], ["O", "1a", 0.5017, 0.82, 0.2737], ["O", "1a", 0.9969, 0.0261, 0.3607], ["O", "1a", 0.9971, 0.525, 0.8733], ["O", "1a", 0.9972, 0.537, 0.3619]], "relaxed_in": "r²SCAN+U (U = 1 eV on Np)", "starting_structure": "a calculated one from the Alexandria database"}, "values": {"sites": {"Np1": {"isomer_shift_mm_per_s": -60, "quadrupole_coupling_mm_per_s": null}, "Np2": {"isomer_shift_mm_per_s": -58, "quadrupole_coupling_mm_per_s": null}, "Np3": {"isomer_shift_mm_per_s": -35, "quadrupole_coupling_mm_per_s": null}}, "mean_isomer_shift_mm_per_s": -51}, "ground_state": {"method": "r²SCAN+U", "program": "dft", "energy_above_hull_meV_per_atom": 55, "magnetic_order": "antiferromagnetic"}, "notes_on_the_results": {"notes": ["At Np1 the calculation gives a quadrupole coupling eQVzz of +50.18 mm/s, from Vzz = +25.6 towards a neighbouring O and η = 0.11, with Vzz in 10²¹ V/m².", "At Np2 the calculation gives a quadrupole coupling eQVzz of +77.48 mm/s, from Vzz = +39.6 towards a neighbouring O and η = 0.36, with Vzz in 10²¹ V/m².", "At Np3 the calculation gives a quadrupole coupling eQVzz of +46.60 mm/s, from Vzz = +23.8 along c and η = 0.48, with Vzz in 10²¹ V/m².", "No quadrupole coupling is given as a value, since the f shell may be partly filled, and this calculation can't be relied on for which of its orbitals are filled.", "No hyperfine field is given, since at Np it usually comes mostly from the 5f electrons' orbital moment, which needs spin–orbit coupling.", "The remaining notes are on the crystal's structure and ground state.", "The crystal's structure is within 0.1 Å of space group Pm.", "The crystal's relaxation began in space group P6/mmm with 13 atoms in the primitive cell, and didn't keep that symmetry.", "The electrons with a U may settle in several states, and this is the lowest that a search found in this cell."]}, "run_times": {"this_property": ["r²SCAN single point, 2 runs (26 atoms, spin-polarised): 59 s (3×3×3 k-mesh) and 3.8 min (120 k-points) on 16 vCPUs (AMD EPYC).", "r²SCAN single point with electric field gradients (26 atoms, 120 k-points, spin-polarised, 800 eV cutoff): 12 min on 16 vCPUs (AMD EPYC).", "Together these used 4.4 vCPU-hours."]}}